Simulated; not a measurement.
{"formula": "Ca2Ag3F7", "space_group": "Cmc2_1", "property": "effective masses", "method": {"name": "r²SCAN without spin–orbit coupling or phonons, as the bare bands' conductivity masses, averaged over each edge's carriers at 300 K", "program": "The DFT code and BoltzTraP2 26.3.1"}, "notes": ["A carrier's mass is the harmonic mean over directions.", "The distance to the next band is the least at one k-point, among the states within 0.1 eV of the edge.", "Values are capped at 50 mₑ. A heavier mass is only rough, and the interpolation's noise can make it far too light.", "Coordinates of k are in the reciprocal axes of the conventional cell.", "The remaining notes are on the crystal's structure and ground state.", "r²SCAN puts Cu's and Ag's filled d levels too high, so such a compound's gap is typically 1 to 2 eV too narrow, and can close."], "caution": "Some of these results are doubtful; see the notes after them.", "structure": {"cell": {"a": 21.08, "b": 5.689, "c": 6.081}, "sites": [["Ag", "4a", 0, 0.2208, 0], ["Ag", "8b", 0.2158, 0.3024, 0.1487], ["Ca", "8b", 0.102, 0.249, 0.5662], ["F", "4a", 0, 0.3799, 0.6209], ["F", "8b", 0.0698, 0.0548, 0.2684], ["F", "8b", 0.1393, 0.4509, 0.8585], ["F", "8b", 0.1951, 0.0802, 0.4679]], "relaxed_in": "r²SCAN", "starting_structure": "a calculated one from the Alexandria database"}, "values": {"electron_mass_mₑ": 0.71, "electron_masses_by_direction_mₑ": {"along c": 0.6, "along b": 0.68, "along a": 0.93}, "electron_density_of_states_mass_mₑ": 0.7, "effective_density_of_conduction_states_at_300_K_per_cm3": 1.5e+19, "conduction_bottom_at": "Γ", "distance_to_the_next_conduction_band_eV": 1.49, "hole_mass_mₑ": 8.2, "hole_masses_by_direction_mₑ": {"along c": 3.9, "along b": 9.2, "along a": "over 50"}, "hole_density_of_states_mass_mₑ": 7.6, "effective_density_of_valence_states_at_300_K_per_cm3": 5.2e+20, "valence_top_at": "zone-boundary point k = (0.5, 0.5, 0)", "distance_to_the_next_valence_band_eV": 0.0}, "ground_state": {"method": "r²SCAN", "program": "dft", "energy_above_hull_meV_per_atom": 74, "magnetic_order": "none"}, "notes_on_the_results": {"notes": ["Holes, whose edge lies at the zone-boundary point k = (0.5, 0.5, 0): 3.89 mₑ along c, 9.21 along b and 1100 along a, with a harmonic mean of 8.18. Their density-of-states mass, with all bands and valleys, is 7.57 mₑ. At the edge's own wavevector, the next band lies 0.24 eV lower. Among the states within 0.1 eV of the edge, that vertical distance falls to zero.", "The gap of these bands, 1.86 eV, is well under HSE06's with spin–orbit coupling, 3.23, so their edges may be other states than the real ones, or have other shapes."], "on_the_method": {"known_error": "We have no test on bands as narrow as its holes', whose masses depend strongly on the functional, and whose real carriers often hop as small polarons."}}, "run_times": {"this_property": ["r²SCAN single point with band energies, 5 runs (24 atoms, 36 k-points): from 18 s (bands at 40 k-points) to 1.9 min (bands at 320 k-points) on 16 vCPUs (AMD EPYC), summing to 4.7 min.", "r²SCAN single point with band energies (24 atoms, 36 k-points, bands at 1 k-point): 20 s on 4 vCPUs (AMD EPYC).", "BoltzTraP2, band interpolation and Boltzmann transport (24 atoms, 9 bands, 264 irreducible k-points): 6 s on 4 vCPUs (AMD EPYC).", "Together these used 77 vCPU-minutes."]}}